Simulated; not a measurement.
{"formula": "Na4AgVCl8", "space_group": "Cmmm", "property": "magnetic ordering temperature, exchange couplings and magnons", "method": {"name": "r²SCAN+U+rVV10 (U = 1 eV on V) fit to collinear orders' energies, with a classical Monte Carlo", "program": "The DFT code and UppASD 6.0.2", "known_error": "On oxides and fluorides with a U it was mostly too low, and came within a quarter of the measured ordering temperature for 7 of 9 in our first test but only 1 of 11 in a second, where it gave 0.1 to 2 times the measured one, and it was far too high for a ferromagnetic iodide."}, "notes": ["These values belong to the calculated collinear order, which may well not be the real one, and another order would have others.", "The couplings are from the energies of collinear orders, with the relaxed crystal held. 10 runs were made, in cells of up to 28 atoms. The k-meshes have 16 to 27 points.", "The magnons are from linear spin-wave theory without anisotropy.", "The Curie–Weiss temperature is much rougher than an ordering temperature, and can have the wrong sign where couplings compete.", "A coupling's neighbours are the number of such pairs that an atom of its first site has, on average.", "With the same couplings, quantum spins S would have mean-field and Curie–Weiss temperatures (S + 1)/S times as large as these classical ones.", "With a U the couplings and magnons may still be too strong. Classical spins order too low, which can hide that in the temperature.", "The remaining notes are on the crystal's structure and ground state.", "In our tests on five chlorides and bromides, the gap in r²SCAN with a U was up to 1.5 eV too narrow.", "r²SCAN+U+rVV10 can choose the wrong magnetic order, or give one to a crystal that really has none."], "caution": "The crystal's structure or ground state is in some doubt; see the notes after the results.", "values": {"neel_temperature_K": 0.75, "mean_field_temperature_K": 1.2, "curie_weiss_temperature_K": -1.3, "model_keeps_the_order": true, "magnon_bandwidth_meV": 0.37, "fastest_magnon_speed_km_per_s": 0.27, "slowest_magnon_speed_km_per_s": 0.1, "mean_spins_with_what_they_induce_μB": {"V": 2.0}, "chief_couplings": [{"pair": "V–V", "distance_Å": 6.67, "neighbours": 4, "spins": "opposed", "J_meV": -0.08}, {"pair": "V–V", "distance_Å": 7.7, "neighbours": 2, "spins": "parallel", "J_meV": -0.02}, {"pair": "V–V", "distance_Å": 7.9, "neighbours": 2, "spins": "parallel", "J_meV": 0.01}]}, "structure": {"cell": {"a": 7.701, "b": 10.896, "c": 7.904}, "sites": [["Na", "8m", 0.25, 0.25, 0.2458], ["Ag", "2a", 0, 0, 0], ["V", "2d", 0, 0, 0.5], ["Cl", "4i", 0, 0.2393, 0], ["Cl", "4j", 0, 0.2255, 0.5], ["Cl", "8o", 0.2212, 0, 0.2885]], "relaxed_in": "r²SCAN+U+rVV10 (U = 1 eV on V)", "starting_structure": "a calculated one, made by putting other elements into a structure from the Materials Project or the Crystallography Open Database and relaxing it with the learned potential PET-OMat"}, "ground_state": {"method": "r²SCAN+U+rVV10", "program": "dft", "energy_above_hull_meV_per_atom": 8, "magnetic_order": "antiferromagnetic", "kind_of_order_is_decided_in_this_method": false}, "notes_on_the_results": {"notes": ["They are fitted to E = −Σ J e·e over pairs of unit vectors, so a positive J favours parallel spins. There are 3 couplings, out to 7.9 Å, which take in those of longer bonds. The fit misses the energies by 0.01 meV per spin, where those energies span 0.35 meV per spin.", "All of one atom's couplings add up to: V +0.32 meV. In such a sum each counts as positive where it favours this order. In the model, parallel spins lie 0.33 meV per spin above this order, with the structure held.", "In the model this order is stable against every small turn, so no spiral, canting or other order lies lower.", "The remaining notes are on the crystal's structure and ground state.", "The magnetic order is undecided, since the lowest states are too close to rank with confidence."]}, "run_times": {"this_property": ["r²SCAN+U+rVV10 single point, 10 runs (28 atoms, spin-polarised): from 14 s to 35 s (both of those: 16 k-points) on 16 vCPUs (Intel Xeon), summing to 3.3 min.", "UppASD, classical Heisenberg Monte Carlo temperature scan with the model's ground state and spin waves (2 spins and 8 couplings per cell, supercells of some thousands of spins): 15 s on 16 vCPUs (Intel Xeon).", "Together these used 57 vCPU-minutes."]}}